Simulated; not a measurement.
{"series": "Ions by the loss of Cp from MCpMe2, in the gas", "what_changes": "the central atom, M", "about": "These values are gathered from the members' own records, and the series may have further members that aren't given here. A pair of members is compared in the methods that have both. The methods disagree on it if two put it in opposite orders, each by more than any stated margin, and it's otherwise too close to tell if one is within that margin. Signs are counted likewise. A percentage is null where the mean size is within the margin. Agreement between methods doesn't show that they're right.", "quantities": [{"quantity": "the threshold at 0 K of dissociative attachment, with the electron on what is lost, in eV", "methods_and_checks": ["A threshold is the least energy that an electron has to bring for the parts at rest, with no barrier or resonance calculated, and a negative one means that the step gives out energy. Single points in PySCF, in a triple-zeta basis with diffuse functions (quadruple zeta for CCSD(T)), on ωB97X-D3(BJ) structures, with a shared spin–orbit shift and, unless the value is vertical, zero-point energy. A member may never have been made. Each ion has the lowest form that any start reached. Other isomers weren't searched for, and may lie lower. Thresholds of attachment aren't checked against measurements."], "members": [{"member": "e⁻ + TiCpMe2 → TiMe2 + Cp⁻", "ωB97M-V": 2.32, "PBE0-D3(BJ)": 2.31, "r²SCAN-D4": 2.3, "B2GP-PLYP-D3(BJ)": 2.42, "CCSD(T)": 2.63}, {"member": "e⁻ + ZrCpMe2 → ZrMe2 + Cp⁻", "note": "The singlet of ZrMe2 lies too close to its triplet to be sure of its spin.", "ωB97M-V": 2.84, "PBE0-D3(BJ)": 2.71, "r²SCAN-D4": 2.61, "B2GP-PLYP-D3(BJ)": 2.9, "CCSD(T)": 2.94}, {"member": "e⁻ + HfCpMe2 → HfMe2 + Cp⁻", "ωB97M-V": 2.65, "PBE0-D3(BJ)": 2.7, "r²SCAN-D4": 2.73, "B2GP-PLYP-D3(BJ)": 2.74, "CCSD(T)": 2.57}, {"member": "e⁻ + MoCpMe2 → MoMe2 + Cp⁻", "note": "The doublet of MoCpMe2 lies too close to its quartet to be sure of its spin. ", "ωB97M-V": 1.56, "PBE0-D3(BJ)": 1.45, "r²SCAN-D4": 1.33, "B2GP-PLYP-D3(BJ)": 1.62, "CCSD(T)": 1.66}, {"member": "e⁻ + BCpMe2 → BMe2 + Cp⁻", "ωB97M-V": 1.9, "PBE0-D3(BJ)": 1.8, "r²SCAN-D4": 1.68, "B2GP-PLYP-D3(BJ)": 1.81, "CCSD(T)": 1.9}, {"member": "e⁻ + AlCpMe2 → AlMe2 + Cp⁻", "ωB97M-V": 1.73, "PBE0-D3(BJ)": 1.58, "r²SCAN-D4": 1.54, "B2GP-PLYP-D3(BJ)": 1.54, "CCSD(T)": 1.61}, {"member": "e⁻ + GaCpMe2 → GaMe2 + Cp⁻", "ωB97M-V": 1.13, "PBE0-D3(BJ)": 1.16, "r²SCAN-D4": 1.14, "B2GP-PLYP-D3(BJ)": 1.22, "CCSD(T)": 1.23}, {"member": "e⁻ + InCpMe2 → InMe2 + Cp⁻", "ωB97M-V": 0.8, "PBE0-D3(BJ)": 0.79, "r²SCAN-D4": 0.75, "B2GP-PLYP-D3(BJ)": 0.86, "CCSD(T)": 0.85}, {"member": "e⁻ + SiCpMe2 → SiMe2 + Cp⁻", "ωB97M-V": 0.07, "PBE0-D3(BJ)": 0.43, "r²SCAN-D4": 0.48, "B2GP-PLYP-D3(BJ)": 0.26, "CCSD(T)": 0.21}], "agreement": {"margin": 0.05, "all methods": {"on_each_member's_sign": {"agree": 9, "disagree": 0}, "on_each_pair's_order": {"agree": 33, "disagree": 3}}, "PBE0-D3(BJ) against ωB97M-V": {"on_each_member's_sign": {"agree": 9, "disagree": 0}, "on_each_pair's_order": {"agree": 35, "disagree": 0, "too_close_to_tell": 1}, "mean_difference": -0.00778, "mean_absolute_difference_as_percent_of_the_mean_size": 6.3, "mean_absolute_difference_in_changes_between_members_as_percent_of_their_mean_size": 15.2}, "r²SCAN-D4 against ωB97M-V": {"on_each_member's_sign": {"agree": 9, "disagree": 0}, "on_each_pair's_order": {"agree": 35, "disagree": 1}, "mean_difference": -0.0489, "mean_absolute_difference_as_percent_of_the_mean_size": 9.6, "mean_absolute_difference_in_changes_between_members_as_percent_of_their_mean_size": 21.3}, "B2GP-PLYP-D3(BJ) against ωB97M-V": {"on_each_member's_sign": {"agree": 9, "disagree": 0}, "on_each_pair's_order": {"agree": 35, "disagree": 1}, "mean_difference": 0.0411, "mean_absolute_difference_as_percent_of_the_mean_size": 6.2, "mean_absolute_difference_in_changes_between_members_as_percent_of_their_mean_size": 11.3}, "CCSD(T) against ωB97M-V": {"on_each_member's_sign": {"agree": 9, "disagree": 0}, "on_each_pair's_order": {"agree": 34, "disagree": 1, "too_close_to_tell": 1}, "mean_difference": 0.0667, "mean_absolute_difference_as_percent_of_the_mean_size": 6.7, "mean_absolute_difference_in_changes_between_members_as_percent_of_their_mean_size": 13.6}}}, {"quantity": "the threshold at 0 K of dissociative ionisation, in eV", "methods_and_checks": ["A threshold is the least energy that an electron has to bring for the parts at rest, with no barrier or resonance calculated, and a negative one means that the step gives out energy. Single points in PySCF, in a triple-zeta basis with diffuse functions (quadruple zeta for CCSD(T)), on ωB97X-D3(BJ) structures, with a shared spin–orbit shift and, unless the value is vertical, zero-point energy. A member may never have been made. Each ion has the lowest form that any start reached. Other isomers weren't searched for, and may lie lower. The check that follows covers only the members that are marked as within it. On 16 measured thresholds of dissociative ionisation (of halomethanes, three hydrides and three carbonyls), ωB97M-V is off by a mean of 0.25 eV (2.1%), which passes the limit of 3% that was set beforehand, as do its trends."], "members": [{"member": "e⁻ + TiCpMe2 → TiMe2⁺ + Cp + 2 e⁻", "note": "ωB97M-V is 0.40 eV from CCSD(T) for this value, so the main value is unsure.", "ωB97M-V": 10.76, "PBE0-D3(BJ)": 10.72, "r²SCAN-D4": 10.69, "B2GP-PLYP-D3(BJ)": 10.96, "CCSD(T)": 11.16}, {"member": "e⁻ + ZrCpMe2 → ZrMe2⁺ + Cp + 2 e⁻", "ωB97M-V": 10.74, "PBE0-D3(BJ)": 10.63, "r²SCAN-D4": 10.51, "B2GP-PLYP-D3(BJ)": 10.86, "CCSD(T)": 10.92}, {"member": "e⁻ + HfCpMe2 → HfMe2⁺ + Cp + 2 e⁻", "ωB97M-V": 10.88, "PBE0-D3(BJ)": 10.7, "r²SCAN-D4": 10.65, "B2GP-PLYP-D3(BJ)": 10.91, "CCSD(T)": 10.98}, {"member": "e⁻ + MoCpMe2 → MoMe2⁺ + Cp + 2 e⁻", "note": "The doublet of MoCpMe2 lies too close to its quartet to be sure of its spin. ", "ωB97M-V": 10.65, "PBE0-D3(BJ)": 10.59, "r²SCAN-D4": 10.55, "B2GP-PLYP-D3(BJ)": 10.83, "CCSD(T)": 10.96}, {"member": "e⁻ + BCpMe2 → BMe2⁺ + Cp + 2 e⁻", "ωB97M-V": 9.55, "PBE0-D3(BJ)": 9.61, "r²SCAN-D4": 9.48, "B2GP-PLYP-D3(BJ)": 9.64, "CCSD(T)": 9.78}, {"member": "e⁻ + AlCpMe2 → AlMe2⁺ + Cp + 2 e⁻", "ωB97M-V": 9.51, "PBE0-D3(BJ)": 9.51, "r²SCAN-D4": 9.49, "B2GP-PLYP-D3(BJ)": 9.48, "CCSD(T)": 9.59}, {"member": "e⁻ + GaCpMe2 → GaMe2⁺ + Cp + 2 e⁻", "ωB97M-V": 8.8, "PBE0-D3(BJ)": 8.8, "r²SCAN-D4": 8.83, "B2GP-PLYP-D3(BJ)": 8.93, "CCSD(T)": 9.0}, {"member": "e⁻ + InCpMe2 → InMe2⁺ + Cp + 2 e⁻", "ωB97M-V": 8.4, "PBE0-D3(BJ)": 8.33, "r²SCAN-D4": 8.33, "B2GP-PLYP-D3(BJ)": 8.48, "CCSD(T)": 8.51}, {"member": "e⁻ + SiCpMe2 → SiMe2⁺ + Cp + 2 e⁻", "ωB97M-V": 9.6, "PBE0-D3(BJ)": 9.72, "r²SCAN-D4": 9.65, "B2GP-PLYP-D3(BJ)": 9.74, "CCSD(T)": 9.87}], "agreement": {"margin": 0.05, "all methods": {"on_each_member's_sign": {"agree": 9, "disagree": 0}, "on_each_pair's_order": {"agree": 29, "disagree": 1, "too_close_to_tell": 6}}, "PBE0-D3(BJ) against ωB97M-V": {"on_each_member's_sign": {"agree": 9, "disagree": 0}, "on_each_pair's_order": {"agree": 31, "disagree": 0, "too_close_to_tell": 5}, "mean_difference": -0.0311, "mean_absolute_difference_as_percent_of_the_mean_size": 0.7, "mean_absolute_difference_in_changes_between_members_as_percent_of_their_mean_size": 9.9}, "r²SCAN-D4 against ωB97M-V": {"on_each_member's_sign": {"agree": 9, "disagree": 0}, "on_each_pair's_order": {"agree": 31, "disagree": 0, "too_close_to_tell": 5}, "mean_difference": -0.0789, "mean_absolute_difference_as_percent_of_the_mean_size": 1.0, "mean_absolute_difference_in_changes_between_members_as_percent_of_their_mean_size": 10.6}, "B2GP-PLYP-D3(BJ) against ωB97M-V": {"on_each_member's_sign": {"agree": 9, "disagree": 0}, "on_each_pair's_order": {"agree": 30, "disagree": 0, "too_close_to_tell": 6}, "mean_difference": 0.104, "mean_absolute_difference_as_percent_of_the_mean_size": 1.1, "mean_absolute_difference_in_changes_between_members_as_percent_of_their_mean_size": 7.9}, "CCSD(T) against ωB97M-V": {"on_each_member's_sign": {"agree": 9, "disagree": 0}, "on_each_pair's_order": {"agree": 30, "disagree": 1, "too_close_to_tell": 5}, "mean_difference": 0.209, "mean_absolute_difference_as_percent_of_the_mean_size": 2.1, "mean_absolute_difference_in_changes_between_members_as_percent_of_their_mean_size": 11.8}}}, {"quantity": "the threshold at 0 K of dissociative attachment, with the electron on what remains, in eV", "methods_and_checks": ["A threshold is the least energy that an electron has to bring for the parts at rest, with no barrier or resonance calculated, and a negative one means that the step gives out energy. Single points in PySCF, in a triple-zeta basis with diffuse functions (quadruple zeta for CCSD(T)), on ωB97X-D3(BJ) structures, with a shared spin–orbit shift and, unless the value is vertical, zero-point energy. A member may never have been made. Each ion has the lowest form that any start reached. Other isomers weren't searched for, and may lie lower. Thresholds of attachment aren't checked against measurements."], "members": [{"member": "e⁻ + TiCpMe2 → TiMe2⁻ + Cp", "note": "In ωB97M-V, TiMe2⁻ is a mixture of spins (⟨S²⟩ is 1.05, against 0.75 for a pure doublet), and no energy is corrected for that.", "ωB97M-V": 3.58, "PBE0-D3(BJ)": 3.58, "r²SCAN-D4": 3.54, "B2GP-PLYP-D3(BJ)": 3.85, "CCSD(T)": 3.8}, {"member": "e⁻ + ZrCpMe2 → ZrMe2⁻ + Cp", "note": "In the reference determinant of B2GP-PLYP-D3(BJ), ZrMe2⁻ is a mixture of spins (⟨S²⟩ is 1.11, against 0.75 for a pure doublet), which makes B2GP-PLYP-D3(BJ) less sure.", "ωB97M-V": 3.91, "PBE0-D3(BJ)": 3.88, "r²SCAN-D4": 3.74, "B2GP-PLYP-D3(BJ)": 4.12, "CCSD(T)": 3.86}, {"member": "e⁻ + HfCpMe2 → HfMe2⁻ + Cp", "ωB97M-V": 4.11, "PBE0-D3(BJ)": 4.04, "r²SCAN-D4": 4.0, "B2GP-PLYP-D3(BJ)": 4.22, "CCSD(T)": 3.99}, {"member": "e⁻ + MoCpMe2 → MoMe2⁻ + Cp", "note": "The methods disagree on the spin of MoMe2⁻: the quartet is lower in ωB97M-V, by up to 0.02 eV. The relaxed MoMe2⁻ is taken as the sextet in every method. The doublet of MoCpMe2 lies too close to its quartet to be sure of its spin. Its own record has more doubts.", "ωB97M-V": 2.81, "PBE0-D3(BJ)": 2.72, "r²SCAN-D4": 2.65, "B2GP-PLYP-D3(BJ)": 2.98, "CCSD(T)": 2.82}, {"member": "e⁻ + BCpMe2 → BMe2⁻ + Cp", "ωB97M-V": 3.63, "PBE0-D3(BJ)": 3.65, "r²SCAN-D4": 3.52, "B2GP-PLYP-D3(BJ)": 3.69, "CCSD(T)": 3.54}, {"member": "e⁻ + AlCpMe2 → AlMe2⁻ + Cp", "ωB97M-V": 2.59, "PBE0-D3(BJ)": 2.54, "r²SCAN-D4": 2.51, "B2GP-PLYP-D3(BJ)": 2.58, "CCSD(T)": 2.44}, {"member": "e⁻ + GaCpMe2 → GaMe2⁻ + Cp", "ωB97M-V": 1.94, "PBE0-D3(BJ)": 2.01, "r²SCAN-D4": 1.94, "B2GP-PLYP-D3(BJ)": 2.13, "CCSD(T)": 1.99}, {"member": "e⁻ + InCpMe2 → InMe2⁻ + Cp", "ωB97M-V": 1.35, "PBE0-D3(BJ)": 1.36, "r²SCAN-D4": 1.27, "B2GP-PLYP-D3(BJ)": 1.46, "CCSD(T)": 1.34}, {"member": "e⁻ + SiCpMe2 → SiMe2⁻ + Cp", "ωB97M-V": 1.53, "PBE0-D3(BJ)": 1.61, "r²SCAN-D4": 1.51, "B2GP-PLYP-D3(BJ)": 1.69, "CCSD(T)": 1.58}], "agreement": {"margin": 0.05, "all methods": {"on_each_member's_sign": {"agree": 9, "disagree": 0}, "on_each_pair's_order": {"agree": 35, "disagree": 1}}, "PBE0-D3(BJ) against ωB97M-V": {"on_each_member's_sign": {"agree": 9, "disagree": 0}, "on_each_pair's_order": {"agree": 35, "disagree": 0, "too_close_to_tell": 1}, "mean_difference": -0.00667, "mean_absolute_difference_as_percent_of_the_mean_size": 1.7, "mean_absolute_difference_in_changes_between_members_as_percent_of_their_mean_size": 5.7}, "r²SCAN-D4 against ωB97M-V": {"on_each_member's_sign": {"agree": 9, "disagree": 0}, "on_each_pair's_order": {"agree": 35, "disagree": 0, "too_close_to_tell": 1}, "mean_difference": -0.0856, "mean_absolute_difference_as_percent_of_the_mean_size": 3.0, "mean_absolute_difference_in_changes_between_members_as_percent_of_their_mean_size": 5.6}, "B2GP-PLYP-D3(BJ) against ωB97M-V": {"on_each_member's_sign": {"agree": 9, "disagree": 0}, "on_each_pair's_order": {"agree": 35, "disagree": 0, "too_close_to_tell": 1}, "mean_difference": 0.141, "mean_absolute_difference_as_percent_of_the_mean_size": 5.1, "mean_absolute_difference_in_changes_between_members_as_percent_of_their_mean_size": 7.9}, "CCSD(T) against ωB97M-V": {"on_each_member's_sign": {"agree": 9, "disagree": 0}, "on_each_pair's_order": {"agree": 35, "disagree": 0, "too_close_to_tell": 1}, "mean_difference": -0.01, "mean_absolute_difference_as_percent_of_the_mean_size": 2.9, "mean_absolute_difference_in_changes_between_members_as_percent_of_their_mean_size": 10.3}}}]}